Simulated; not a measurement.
{"formula": "BaZrO3", "space_group": "Pm-3m", "property": "the cohesive energy, and the share of it that comes from correlation", "method": {"name": "AFQMC on cohesion, starting from the crystal as relaxed in r²SCAN", "program": "Our DFT code; VASP 6.6.1", "as_run": ["Our DFT code calculated the energy by auxiliary-field quantum Monte Carlo (AFQMC) for the structure that r²SCAN relaxed, in a supercell of 10 atoms at one k-point, with a basis made from PBEsol's orbitals. VASP carried it to the infinite crystal by the random-phase approximation (RPA) on Hartree–Fock orbitals."], "by_quantity": ["cohesive energy: AFQMC"], "in_general": "Auxiliary-field quantum Monte Carlo (AFQMC), without a constraint, in a supercell of up to 168 electrons, carried to the infinite crystal by Hartree–Fock and the random-phase approximation (RPA). It leaves out vibrations and spin–orbit coupling. Our DFT code does the random walk, with harder atomic datasets than a ground state's, at their own cutoff. VASP gives Hartree–Fock and the RPA. Our own scripts choose the supercells, extrapolate in the basis and the k-mesh, and add the parts.", "caveats": ["The error is judged from tests against measurements, the walk's noise and the supercell's shape."]}, "notes": ["Our DFT code calculated the energy by auxiliary-field quantum Monte Carlo (AFQMC) for the structure that r²SCAN relaxed, in a supercell of 10 atoms at one k-point, with a basis made from PBEsol's orbitals. VASP carried it to the infinite crystal by the random-phase approximation (RPA) on Hartree–Fock orbitals.", "All of these leave out spin–orbit coupling, which lowers a free atom of Zr. That would make a measured cohesive energy lower by up to 0.02 eV per atom, which the error doesn't include.", "The error is judged from tests against measurements, the walk's noise and the supercell's shape. Much of it cancels between two forms of one formula, whose corrections have differed by about 0.02 eV per atom in our runs. The walk had 195 orbitals, and was carried to a complete basis by walking with more for each electron in a cell of 5 atoms."], "caution": "Some of these results are doubtful; see the notes after them.", "values": {"cohesive_energy_by_AFQMC_in_eV_per_atom": 6.89, "correction_by_AFQMC_to_the_cohesive_energy_in_eV_per_atom": 0.04, "share_of_the_cohesive_energy_that_comes_from_correlation_in_%": 33}, "structure": {"cell": {"a": 4.205}, "sites": [["Ba", "1a", 0, 0, 0], ["Zr", "1b", 0.5, 0.5, 0.5], ["O", "3c", 0, 0.5, 0.5]], "relaxed_in": "r²SCAN", "starting_structure": "a measured one from the Crystallography Open Database"}, "notes_on_the_results": {"notes": ["Cohesive energy by AFQMC: 6.89 ± 0.08 eV per atom, from free atoms that are calculated in the same way, without zero-point motion.", "r²SCAN itself gives 6.85 eV per atom, so the correction by AFQMC is 0.04 ± 0.08.", "That correction is no more than its error, so it doesn't settle whether the two methods disagree.", "On the same structure, Hartree–Fock gives 4.65 eV per atom, and with the RPA's correlation on its orbitals it gives 6.43. The walk adds 0.46 to that, since the RPA overstates the free atoms' correlation more than the crystal's. So correlation gives 33 ± 1% of the cohesive energy.", "In the walk of a free atom of Zr, our DFT code warned that another state lies near, and the error allows 0.3 eV for each such atom."], "on_the_method": {"uncertainty_of_the_calculation": {"cohesive energy": "0.08 eV per atom"}}}, "run_times": {"this_calculation": ["Our DFT code, PBEsol ground state (5 atoms, 3×3×3 k-mesh): 1 s on 4 vCPUs (Intel Xeon).", "Our DFT code, free-projection AFQMC energy with its PBEsol orbitals, 2 runs (1 k-point): 13 min (10 atoms, 60 correlated electrons, 195 orbitals, statistical error of 0.9 meV per atom) and 14 min (5 atoms, 30 correlated electrons, 345 orbitals, statistical error of 1.5 meV per atom) on 32 vCPUs (Intel Xeon).", "Our DFT code, free-projection AFQMC energy with its PBEsol orbitals, 2 runs (5 atoms, 1 k-point, 30 correlated electrons): 59 s (98 orbitals, statistical error of 1.2 meV per atom) and 6.7 min (180 orbitals, statistical error of 1.1 meV per atom) on 16 vCPUs."]}}